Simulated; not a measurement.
{"material": "amorphous GeO₂", "defect": "Co in place of Ge", "method": "These results are calculated by density functional theory, in the hybrid HSE06 unless a key names another functional. The film is modelled by 6 periodic cells, with no surface, which were chosen from 11 for a low energy and a wide gap. First the learned potential PET-MAD-S 1.6 quenched them from the melt at about 60 K/ps, with springs to keep hot anions from pairing. r²SCAN then aged each by keeping whichever of over 100 local disturbances lowered it, and r²SCAN+rVV10 relaxed it to zero stress. Plain r²SCAN then relaxed its atoms once more. Each site is a random Ge atom of a cell. The film only relaxes about the defect, and isn't melted or annealed with it, so an impurity that was there during growth may be bonded otherwise. Our plane-wave PAW DFT code relaxed each charge at fixed volume and spin, first in r²SCAN (500 eV) from distorted starts and from the neighbouring charges' structures, and then in HSE06 (450 eV) from the best of those, at the k-point (¼, ¼, ¼), with Γ too for the band edges. Spin–orbit coupling and zero-point motion are left out. Charged cells have Kumagai and Oba's correction, and vertical levels that of Gake et al., both in our own code, with the film's dielectric constants from perturbation theory in r²SCAN, at Γ in one to three of its cells.", "known_error": "In our tests, mostly on vacancies, H and main-group guests in oxides and nitrides, a site's thermodynamic level in HSE06 moved by 0.05 eV in VASP at the same structures (root mean square), by 0.2 in a cell four times as large, and by 0.2 with 60% more starts, which moved a mean of six sites by 0.1. Most hardly moved, and a few by 1 eV or more. Those starts moved HSE06's vertical levels by 0.4 eV, and formation energies in both HSE06 and r²SCAN by 0.2, apart from two sites in Si₃N₄. Where we compared them, HSE06's gaps of such cells lay from about 1.5 eV under measured ones (SiO₂ and AlN) to about 1 over (Nb₂O₅), so whether a level near an edge is in a real film's gap isn't settled.", "check_against_measurements": "In HSE06, eleven vertical levels in amorphous oxides were 0.9 eV from measured absorption, photoemission and detrapping energies (root mean square), which misses our bar of 0.6, though an absorption also has the attraction that these leave out. The error in a change was 1.2 eV, against 2.1 for predicting none. HSE06's thermodynamic levels in two silicate glasses failed against redox potentials in melts: under 80% of pairs were in order, and changes were worse than predicting none. A melt compensates each charge and these cells don't, and the errors follow the defect's charge, by about 1 eV for each unit.", "definitions": "A level is the Fermi level at which two relaxed charges are equal in energy, whatever barrier lies between them. A vertical level keeps the atoms of its first charge, and has no attraction between electron and hole. Each method's edges are its own highest filled and lowest empty levels of the same cell with nothing added. They can be tail states, and they and the film's own traps can lie on the miscoordinated atoms that a fast quench leaves. U is the level at which a charge gains an electron less that at which it loses one. It is given only at sites where every carrier is on or beside the defect, and the spin on the Co changes in both steps with no bond between anions made or broken, so its mean needn't be the difference of the mean levels. A carrier counts as spread if under about half of it lies in a sphere of 15 atoms' volume. So small a cell can't hold a shallow, hydrogen-like state. A state with no unpaired electron is spin-restricted. Each method has its own state of each charge, which is the lowest that it found, except that one with a spread carrier has to be 0.7 eV lower to count, and one with a carrier trapped elsewhere 0.5 eV. Charges that weren't tried can be lower, as the film itself can trap further carriers. A bond is any contact within 0.45 Å of the covalent radii's sum that no third atom bridges at over 80°. Formation energies have the Fermi level at the method's own valence edge, and exchange atoms with fcc Co and Ge. They leave out what the glass itself gained, where undoing the defect shows a gain. If the Co held all the change, its formal valence would be the charge plus 4. An atom's spin or share is that in its Voronoi cell.", "charges_tried": ["+1", "0", "−1", "−2"], "charges_left_out_as_too_large_for_the_cell": ["−3"], "site": "5 of 6", "place_angstrom": [6.59, 3.94, 7.17], "bonds_of_the_Ge_that_was_there_in_r2scan": "O at 1.73, O at 1.74, O at 1.76, O at 1.76 Å", "the_host_cells_atoms_by_number_of_bonds_in_r2scan": {"Ge": {"4": 36}, "O": {"2": 72}}, "structure_before_relaxing_made_from_the_r2scan_host": {"lattice_angstrom": [[12.326, -0.205, -0.277], [-0.206, 11.805, -0.128], [-0.279, -0.127, 11.4]], "positions_angstrom": {"Ge1": [4.34, 6.1, 3.84], "Ge2": [3.3, 0.14, 9.24], "Ge3": [2.19, 4.35, 8.9], "Ge4": [5.08, 2.06, 2.57], "Ge5": [4.16, 5.97, 7.0], "Ge6": [8.89, 7.92, 3.61], "Ge7": [11.45, 9.47, 8.55], "Ge8": [5.05, 1.23, 6.77], "Ge9": [4.36, 2.43, 10.8], "Ge10": [7.1, 5.72, 4.65], "Ge11": [1.97, 9.57, 7.82], "Ge12": [1.63, 4.59, 3.51], "Ge13": [11.07, 9.94, 3.8], "Ge14": [8.91, 7.89, 9.43], "Ge15": [0.25, 2.47, 1.56], "Ge16": [8.96, 4.91, 8.85], "Ge17": [4.72, 11.15, 3.91], "Ge18": [4.97, 8.71, 7.75], "Ge19": [1.49, 6.27, 11.2], "Ge20": [6.52, 8.93, 5.05], "Ge21": [4.21, 7.78, 1.2], "Ge22": [-0.07, 11.8, -0.16], "Ge23": [9.91, 2.14, 8.42], "Ge24": [1.78, 11.07, 4.94], "Ge25": [0.57, 1.84, 8.25], "Ge26": [-0.16, 6.57, 2.27], "Ge27": [1.33, 9.04, 0.97], "Ge28": [6.85, 10.15, 9.62], "Ge29": [10.08, 4.5, 0.68], "Ge30": [7.22, 1.48, 10.13], "Ge31": [10.77, -0.15, 6.56], "Ge32": [2.85, 2.35, 4.96], "Ge33": [10.52, 0.23, 1.87], "Ge34": [8.05, 2.21, 1.78], "Ge35": [7.4, 8.48, 0.58], "O36": [3.23, 10.33, 4.32], "O37": [3.37, 3.57, 9.93], "O38": [3.03, 5.42, 2.92], "O39": [0.95, 1.52, 0.26], "O40": [9.11, 6.57, 8.31], "O41": [0.83, 5.72, 1.1], "O42": [0.9, 7.92, 10.92], "O43": [11.26, 3.22, 0.68], "O44": [4.82, 0.31, 2.57], "O45": [10.51, 10.1, 7.22], "O46": [8.13, 7.38, 10.91], "O47": [8.25, 8.95, 4.89], "O48": [11.92, 1.11, 2.44], "O49": [7.26, 4.5, 8.68], "O50": [7.61, 4.64, 5.91], "O51": [4.96, 4.43, 6.87], "O52": [0.27, 5.69, 3.72], "O53": [1.84, 3.76, 5.03], "O54": [7.19, -0.01, 9.24], "O55": [3.48, 6.52, 0.2], "O56": [4.59, 0.12, 8.04], "O57": [5.86, 2.55, 9.88], "O58": [3.05, 9.11, 1.33], "O59": [0.45, 8.76, 8.11], "O60": [2.81, 5.73, 8.04], "O61": [5.49, 0.42, 5.3], "O62": [8.57, 6.21, 3.86], "O63": [5.26, 9.51, 9.26], "O64": [1.95, 0.91, 4.52], "O65": [11.51, 1.82, 9.05], "O66": [6.77, 2.4, 2.94], "O67": [8.04, 8.41, 2.18], "O68": [6.19, 7.2, 5.11], "O69": [1.93, 1.17, 9.05], "O70": [0.47, 10.14, 4.3], "O71": [5.85, 9.59, 6.51], "O72": [3.6, 6.4, 5.4], "O73": [4.69, 7.49, 2.85], "O74": [10.52, 8.55, 9.69], "O75": [5.76, 5.04, 3.75], "O76": [10.76, 0.04, 0.12], "O77": [9.85, 3.79, 7.83], "O78": [0.74, 10.65, 0.89], "O79": [4.7, 2.92, 1.1], "O80": [6.48, 2.19, 7.13], "O81": [3.96, 0.72, 10.73], "O82": [5.35, 7.01, 7.78], "O83": [0.32, 8.25, 2.21], "O84": [8.77, 2.19, 9.74], "O85": [7.5, 10.12, -0.07], "O86": [5.73, 8.04, 0.39], "O87": [-0.04, 0.96, 6.87], "O88": [5.91, 9.89, 3.72], "O89": [9.18, 1.11, 2.51], "O90": [10.6, 8.24, 3.83], "O91": [9.54, 0.94, 7.18], "O92": [7.43, 1.29, 0.43], "O93": [7.95, 9.15, 8.67], "O94": [2.52, 10.31, 9.31], "O95": [3.27, 8.54, 7.31], "O96": [9.59, 4.95, 10.46], "O97": [1.19, 3.42, 7.83], "O98": [1.78, 10.89, 6.68], "O99": [1.07, 5.17, 9.96], "O100": [1.54, 3.29, 2.34], "O101": [10.51, 5.95, 1.6], "O102": [3.54, 2.09, 6.54], "O103": [10.4, 10.38, 2.26], "O104": [-0.26, 11.12, 9.6], "O105": [10.32, 11.2, 4.77], "O106": [8.61, 3.82, 1.36], "O107": [4.12, 2.75, 3.84], "Co108": [6.59, 3.94, 7.17]}}, "gap_in_hse06_ev": 5.19, "gap_in_r2scan_ev": 3.9, "levels": [{"charges": "+1/0", "above_valence_edge_in_hse06_ev": 0.44, "below_conduction_edge_in_hse06_ev": 4.75, "above_valence_edge_in_r2scan_ev": 0.29}, {"charges": "0/−1", "above_valence_edge_in_hse06_ev": 2.43, "below_conduction_edge_in_hse06_ev": 2.77, "above_valence_edge_in_r2scan_ev": 2.12}, {"charges": "−1/−2", "above_valence_edge_in_hse06_ev": 3.97, "below_conduction_edge_in_hse06_ev": 1.23, "above_valence_edge_in_r2scan_ev": 3.31}], "vertical_levels": [{"from_charge": "+1", "to_charge": "0", "above_valence_edge_in_hse06_ev": 1.7, "below_conduction_edge_in_hse06_ev": 3.49}, {"from_charge": "0", "to_charge": "+1", "above_valence_edge_in_hse06_ev": -0.29, "below_conduction_edge_in_hse06_ev": 5.49, "notes_on_hse06": ["Here it lies within the valence band."]}, {"from_charge": "0", "to_charge": "−1", "above_valence_edge_in_hse06_ev": 3.44, "below_conduction_edge_in_hse06_ev": 1.75}, {"from_charge": "−1", "to_charge": "0", "above_valence_edge_in_hse06_ev": 1.45, "below_conduction_edge_in_hse06_ev": 3.74}, {"from_charge": "−1", "to_charge": "−2", "above_valence_edge_in_hse06_ev": 5.81, "below_conduction_edge_in_hse06_ev": -0.62, "notes_on_hse06": ["Here it lies within the conduction band."]}, {"from_charge": "−2", "to_charge": "−1", "above_valence_edge_in_hse06_ev": 2.67, "below_conduction_edge_in_hse06_ev": 2.52}], "u_by_charge_in_hse06_ev": {"0": 1.99, "−1": 1.54}, "states_in_hse06": [{"charge": "+1", "unpaired_electrons": 4, "carriers": "on or beside the defect", "lowest_of_the_charges_tried_at_fermi_levels": "below 0.44 eV", "formation_energy_in_r2scan_ev": 2.99, "correction_included_in_hse06_ev": 0.28, "bonds_of_the_added_Co": "O at 1.68, O at 1.70, O at 1.73, O at 1.74 Å", "atoms_with_most_spin": [{"atom": "Co108", "spin": 2.57}, {"atom": "O51", "spin": 0.52, "from_the_added_atom_angstrom": 1.7, "bonds": "Co at 1.68, Ge at 1.85 Å"}, {"atom": "O49", "spin": 0.43, "from_the_added_atom_angstrom": 1.7, "bonds": "Co at 1.70, Ge at 1.80 Å"}, {"atom": "O80", "spin": 0.22, "from_the_added_atom_angstrom": 1.7, "bonds": "Co at 1.73, Ge at 1.79 Å"}], "other_minima": [{"uncorrected_energy_over_this_in_hse06_ev": 0.15, "unpaired_electrons": 2}, {"uncorrected_energy_over_this_in_hse06_ev": 0.15, "unpaired_electrons": 0}, {"uncorrected_energy_over_this_in_hse06_ev": 0.18, "unpaired_electrons": 0}, {"uncorrected_energy_over_this_in_hse06_ev": 0.19, "unpaired_electrons": 2}, {"uncorrected_energy_over_this_in_hse06_ev": 0.39, "unpaired_electrons": 2}], "unpaired_electrons_tried_in_either_method": [0, 2, 4], "starts": {"HSE06": 9, "r²SCAN": 22}, "largest_force_ev_per_angstrom": 0.048, "relaxed_positions_of_atoms_that_moved_over_0.15_angstrom": {"Ge5": [4.25, 5.77, 6.84], "Ge6": [8.93, 8.07, 3.65], "Ge9": [4.22, 2.43, 10.88], "Ge10": [7.14, 5.78, 4.46], "Ge12": [1.64, 4.51, 3.35], "Ge15": [0.17, 2.58, 1.33], "Ge18": [4.87, 8.53, 7.83], "Ge19": [1.69, 6.54, 11.0], "Ge21": [4.29, 7.93, 1.27], "Ge26": [-0.03, 6.56, 1.96], "Ge27": [1.46, 9.18, 0.96], "Ge30": [7.05, 1.53, 10.1], "Ge35": [7.51, 8.68, 0.69], "O37": [3.02, 3.56, 10.32], "O38": [3.08, 5.3, 2.82], "O40": [9.02, 6.57, 8.47], "O41": [0.9, 5.82, 0.68], "O42": [1.08, 8.18, 10.84], "O43": [11.36, 3.44, 0.26], "O45": [10.37, 10.3, 7.31], "O46": [8.24, 7.56, 11.05], "O47": [8.24, 8.88, 5.05], "O48": [11.69, 1.44, 2.29], "O49": [7.29, 4.4, 8.31], "O50": [7.81, 4.65, 5.67], "O51": [5.32, 4.44, 6.14], "O52": [0.33, 5.65, 3.42], "O53": [1.76, 3.67, 4.88], "O54": [7.01, 0.0, 9.26], "O55": [3.6, 6.71, 0.22], "O57": [5.66, 2.58, 9.85], "O58": [3.17, 9.29, 1.34], "O59": [0.35, 8.87, 7.94], "O60": [3.35, 4.64, 7.72], "O62": [8.53, 6.36, 3.61], "O63": [5.23, 9.34, 9.32], "O65": [11.33, 1.58, 9.06], "O67": [8.24, 8.82, 2.24], "O69": [1.98, 1.25, 8.9], "O70": [0.53, 10.03, 4.45], "O71": [5.73, 9.42, 6.6], "O73": [4.54, 7.57, 2.95], "O75": [5.81, 5.11, 3.56], "O77": [9.96, 3.86, 8.03], "O78": [0.82, 10.77, 0.93], "O82": [5.24, 6.81, 7.82], "O83": [0.48, 8.23, 2.09], "O84": [8.57, 2.2, 9.59], "O85": [7.43, 10.25, -0.07], "O86": [5.89, 8.07, 0.63], "O89": [9.01, 0.77, 2.42], "O91": [9.5, 1.13, 7.0], "O92": [7.35, 1.51, 0.42], "O95": [3.16, 8.35, 7.46], "O96": [8.88, 4.8, 10.65], "O97": [0.86, 3.51, 8.19], "O98": [1.98, 10.86, 6.68], "O99": [1.61, 5.84, 9.44], "O100": [1.51, 3.3, 2.11], "O101": [10.61, 6.01, 1.36], "O103": [10.74, 10.43, 2.25], "O106": [8.94, 3.66, 1.75], "Co108": [6.75, 3.85, 6.79]}}, {"charge": "0", "unpaired_electrons": 5, "carriers": "on or beside the defect", "lowest_of_the_charges_tried_at_fermi_levels": "above 0.44 eV and below 2.43 eV", "formation_energy_in_r2scan_ev": 3.28, "bonds_of_the_added_Co": "O at 1.73, O at 1.76, O at 1.79, O at 1.79 Å", "atoms_with_most_spin": [{"atom": "Co108", "spin": 3.34}, {"atom": "O51", "spin": 0.44, "from_the_added_atom_angstrom": 1.7, "bonds": "Co at 1.73, Ge at 1.75 Å"}, {"atom": "O49", "spin": 0.4, "from_the_added_atom_angstrom": 1.8, "bonds": "Ge at 1.75, Co at 1.76 Å"}, {"atom": "O50", "spin": 0.35, "from_the_added_atom_angstrom": 1.8, "bonds": "Ge at 1.73, Co at 1.79 Å"}], "other_minima": [{"uncorrected_energy_over_this_in_hse06_ev": 0.26, "unpaired_electrons": 3}, {"uncorrected_energy_over_this_in_hse06_ev": 0.46, "unpaired_electrons": 1}], "unpaired_electrons_tried_in_either_method": [1, 3, 5], "starts": {"HSE06": 4, "r²SCAN": 26}, "largest_force_ev_per_angstrom": 0.023}, {"charge": "−1", "unpaired_electrons": 4, "carriers": "on or beside the defect", "lowest_of_the_charges_tried_at_fermi_levels": "above 2.43 eV and below 3.97 eV", "formation_energy_in_r2scan_ev": 5.4, "correction_included_in_hse06_ev": 0.28, "bonds_of_the_added_Co": "O at 1.82, O at 1.84, O at 1.84, O at 1.86 Å", "atoms_with_most_spin": [{"atom": "Co108", "spin": 3.17}, {"atom": "O51", "spin": 0.2, "from_the_added_atom_angstrom": 1.8, "bonds": "Ge at 1.71, Co at 1.82 Å"}, {"atom": "O49", "spin": 0.2, "from_the_added_atom_angstrom": 1.8, "bonds": "Ge at 1.71, Co at 1.84 Å"}, {"atom": "O50", "spin": 0.19, "from_the_added_atom_angstrom": 1.8, "bonds": "Ge at 1.70, Co at 1.84 Å"}], "other_minima": [{"uncorrected_energy_over_this_in_hse06_ev": 0.42, "unpaired_electrons": 2}, {"uncorrected_energy_over_this_in_hse06_ev": 0.58, "unpaired_electrons": 2}], "unpaired_electrons_tried_in_either_method": [0, 2, 4], "starts": {"HSE06": 3, "r²SCAN": 15}, "largest_force_ev_per_angstrom": 0.028, "relaxed_positions_of_atoms_that_moved_over_0.15_angstrom": {"Ge5": [4.3, 5.82, 6.87], "Ge30": [7.13, 1.53, 10.02], "O37": [3.17, 3.52, 10.09], "O50": [7.79, 4.64, 5.73], "O51": [5.15, 4.4, 6.44], "O60": [2.99, 5.53, 7.96], "O62": [8.55, 6.29, 3.67], "O67": [8.11, 8.61, 2.17], "O75": [5.83, 5.11, 3.57], "O80": [6.52, 2.03, 7.3], "O99": [1.11, 5.34, 9.8], "Co108": [6.77, 3.86, 7.05]}}, {"charge": "−2", "unpaired_electrons": 3, "carriers": "on or beside the defect", "lowest_of_the_charges_tried_at_fermi_levels": "above 3.97 eV", "formation_energy_in_r2scan_ev": 8.71, "correction_included_in_hse06_ev": 1.05, "bonds_of_the_added_Co": "O at 1.89, O at 1.90, O at 1.99, O at 2.04 Å", "atoms_with_most_spin": [{"atom": "Co108", "spin": 2.72}], "unpaired_electrons_tried_in_either_method": [1, 3], "starts": {"HSE06": 2, "r²SCAN": 17}, "largest_force_ev_per_angstrom": 0.017, "relaxed_positions_of_atoms_that_moved_over_0.15_angstrom": {"Ge2": [3.18, 0.05, 9.26], "Ge5": [4.54, 5.76, 6.84], "Ge6": [8.87, 8.1, 3.76], "Ge7": [11.3, 9.53, 8.4], "Ge8": [5.12, 1.12, 7.0], "Ge9": [4.01, 2.36, 10.85], "Ge11": [1.82, 9.5, 7.81], "Ge12": [1.78, 4.47, 3.48], "Ge13": [11.06, 10.15, 3.7], "Ge14": [8.68, 8.0, 9.49], "Ge15": [0.15, 2.55, 1.41], "Ge16": [8.68, 4.85, 9.11], "Ge18": [4.83, 8.64, 7.88], "Ge19": [1.67, 6.5, 11.03], "Ge20": [6.49, 8.88, 5.23], "Ge21": [4.25, 7.93, 1.32], "Ge26": [0.11, 6.55, 2.12], "Ge27": [1.45, 9.17, 0.98], "Ge28": [6.61, 10.35, 9.77], "Ge29": [10.16, 4.57, 0.79], "Ge30": [6.89, 2.02, 9.54], "Ge31": [10.76, 0.09, 6.43], "Ge32": [3.05, 2.37, 5.1], "Ge33": [10.31, 0.26, 1.57], "Ge34": [7.94, 2.38, 1.44], "Ge35": [7.45, 8.74, 0.79], "O37": [2.74, 3.5, 10.39], "O38": [3.21, 5.21, 2.88], "O40": [8.52, 6.52, 8.56], "O41": [0.98, 5.78, 0.81], "O42": [0.99, 8.11, 10.9], "O43": [11.46, 3.5, 0.32], "O45": [10.41, 10.38, 7.17], "O46": [8.23, 7.69, 11.15], "O47": [8.22, 9.02, 5.13], "O48": [11.48, 1.4, 2.21], "O49": [7.23, 3.92, 8.88], "O50": [8.15, 4.5, 5.57], "O51": [5.73, 4.76, 6.13], "O52": [0.5, 5.66, 3.57], "O54": [6.6, 0.19, 9.57], "O55": [3.59, 6.73, 0.22], "O56": [4.34, -0.11, 7.96], "O57": [5.12, 2.47, 9.52], "O58": [3.17, 9.32, 1.27], "O59": [0.26, 8.76, 7.98], "O60": [3.61, 4.78, 7.91], "O62": [8.49, 6.44, 3.79], "O63": [5.13, 9.44, 9.4], "O64": [2.13, 0.96, 4.67], "O66": [6.77, 2.4, 2.73], "O67": [8.15, 8.85, 2.35], "O69": [1.95, 1.19, 8.82], "O70": [0.47, 10.4, 4.06], "O71": [5.72, 9.52, 6.65], "O73": [4.33, 7.61, 3.02], "O74": [10.37, 8.48, 9.4], "O75": [5.93, 5.27, 3.48], "O76": [10.74, -0.07, -0.1], "O77": [9.9, 3.96, 8.19], "O79": [4.46, 2.77, 1.15], "O80": [6.59, 1.85, 7.55], "O81": [3.62, 0.63, 10.82], "O82": [5.26, 6.97, 7.91], "O83": [0.59, 8.22, 2.2], "O84": [8.7, 1.79, 9.57], "O85": [7.26, 10.31, 0.08], "O86": [5.87, 8.02, 0.73], "O87": [0.0, 1.11, 6.76], "O88": [5.91, 9.86, 3.89], "O89": [8.71, 0.83, 1.71], "O90": [10.57, 8.49, 3.92], "O91": [9.61, 1.3, 6.92], "O92": [7.14, 2.52, -0.06], "O93": [7.8, 9.38, 8.87], "O94": [2.33, 10.26, 9.3], "O95": [3.14, 8.46, 7.4], "O96": [9.14, 5.04, 10.76], "O97": [1.06, 3.57, 7.96], "O98": [1.56, 10.76, 6.63], "O99": [1.54, 5.81, 9.47], "O101": [10.74, 6.03, 1.58], "O102": [3.8, 2.24, 6.66], "O103": [10.41, 10.51, 2.14], "O105": [10.32, 11.41, 4.66], "O106": [9.05, 3.7, 1.8], "Co108": [7.08, 3.65, 6.87]}}]}